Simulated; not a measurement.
{"formula": "ZnB9N", "space_group": "R-3m", "property": "refractive index and optical absorption", "method": {"name": "r²SCAN by independent particles, moved to HSE06's gap, without excitons, local fields, phonons or spin–orbit coupling", "program": "dft", "known_error": "In our tests on 54 crystals with direct gaps over 1.2 eV, it missed the refractive index measured below the gap by 3% on average, while Abbe numbers were about a quarter too high, and absorption near the edge was often only half the measured."}, "notes": ["The onsets share the error of HSE06's gap. In our tests on 150 semiconductors to which it gave 1 to 4 eV, HSE06 missed the measured gap by 0.3 eV on average, and was up to about 1 eV too narrow in ionic ones.", "Coordinates of k are in the reciprocal axes of the conventional cell."], "values": {"refractive_index_at_long_wavelengths": 2.82, "electronic_permittivity": 7.97, "refractive_index_at_589_nm": 3.1, "refractive_index_at_589_nm_by_polarisation": {"across c": 3.01, "along c": 3.27}, "birefringence_at_long_wavelengths": 0.077, "birefringence_at_589_nm": 0.266, "abbe_number": null, "onset_of_direct_absorption_at_1_per_μm_eV": 2.13, "onset_above_band_gap_eV": 0.85, "onset_of_direct_absorption_at_10_per_μm_eV": 3.35, "direct_absorption_at_589_nm_per_μm": 0, "efficiency_of_an_ideal_solar_cell_0.5_μm_thick_by_direct_absorption_percent": 9.9}, "structure": {"cell": {"a": 5.459, "c": 19.951}, "sites": [["Zn", "6c", 0, 0, 0.1938], ["B", "18h", 0.1077, 0.8923, 0.536], ["B", "18h", 0.1085, 0.8915, 0.067], ["B", "18h", 0.1564, 0.8436, 0.6834], ["N", "6c", 0, 0, 0.2972]], "relaxed_in": "r²SCAN", "starting_structure": "a guess, made by putting other elements into another crystal's structure, and relaxing or resizing it with learned potentials"}, "ground_state": {"method": "r²SCAN", "program": "dft", "energy_above_hull_meV_per_atom": 1, "magnetic_order": "none"}, "notes_on_the_results": {"notes": ["Every transition is moved up by 0.54 eV, which makes the least direct gap 2.11 eV, as in HSE06. The band gap in HSE06 is 1.28 eV, and without phonons nothing is absorbed between the two.", "The transition across r²SCAN's least direct gap, at the zone-boundary point k = (0.5, 0, 0.5), is weak: its Kane energy 2|p|²/m is 1.00 eV, as a mean over polarisations (0.18 across c and 2.6 along c). The first transition at that point whose mean Kane energy is 1 eV or more lies 1.78 eV higher.", "Some polarisation reaches 1 per μm at 2.11 eV, and at 2.38 eV all of them do, a spread of 0.27 eV. By axis, it is first reached at 2.38 eV across c and 2.11 eV along c.", "Up to 9 eV, the mean ε₂, smoothed, has a peak of 11 at 6.3 eV.", "The mean index rises by 0.1392 from 656 to 486 nm, for an Abbe number of 15.1, which doesn't count, since the crystal absorbs at or near those wavelengths.", "Sunlight (AM1.5G) offers 36.4 mA/cm² above the band gap of 1.28 eV, of which a film 500 nm thick on a mirror, with no reflection at its front, absorbs 11.3 by direct transitions. With only the radiative loss of a perfect absorber with that gap, a film's efficiency would be 9.9%. With so indirect a gap a real film also absorbs with a phonon's help, as silicon does, and could be far more efficient.", "The remaining notes are on the crystal's structure and ground state.", "At its size, the gap in r²SCAN is typically 20 to 40% too narrow, by our tests, and can be under half the real one."]}, "run_times": {"this_property": ["HSE06 single point with band energies (22 atoms, 108 k-points, bands at 2 k-points): 20 s on 16 vCPUs (AMD EPYC).", "r²SCAN single point with independent-particle optics, 2 runs (22 atoms, 108 k-points): 10 s (1 k-point for the optics, 28 empty bands) and 5.5 min (47 empty bands) on 4 vCPUs (AMD EPYC).", "Together these used 28 vCPU-minutes."]}}